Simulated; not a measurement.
{"formula": "Cs2Bi2Ga2O7", "space_group": "P-3m1", "property": "effective masses", "method": {"name": "r²SCAN without spin–orbit coupling or phonons, as the bare bands' conductivity masses, averaged over each edge's carriers at 300 K", "program": "The DFT code and BoltzTraP2 26.3.1", "known_error": "We have no test on bands as narrow as its holes', whose masses depend strongly on the functional, and whose real carriers often hop as small polarons, while in our tests the electrons' masses of 12 semiconductors were 8% off HSE06's."}, "notes": ["A carrier's mass is the harmonic mean over directions.", "The distance to the next band is the least at one k-point, among the states within 0.1 eV of the edge.", "Spin–orbit coupling on its heavy atoms can change the masses markedly.", "Values are capped at 50 mₑ. A heavier mass is only rough, and the interpolation's noise can make it far too light.", "Coordinates of k are in the reciprocal axes of the conventional cell."], "caution": "Some of these results are doubtful; see the notes after them.", "values": {"electron_mass_mₑ": 0.88, "electron_masses_by_direction_mₑ": {"in the ab plane": 0.7, "along c": 1.8}, "electron_density_of_states_mass_mₑ": 1.4, "effective_density_of_conduction_states_at_300_K_per_cm3": 4.2e+19, "conduction_bottom_at": "K", "distance_to_the_next_conduction_band_eV": 0.88, "hole_mass_mₑ": 35, "hole_masses_by_direction_mₑ": {"in the ab plane": 24, "along c": "over 50"}, "hole_density_of_states_mass_mₑ": 36, "effective_density_of_valence_states_at_300_K_per_cm3": 5.3e+21, "valence_top_at": "L", "distance_to_the_next_valence_band_eV": 0.0}, "structure": {"cell": {"a": 5.914, "c": 9.011}, "sites": [["Cs", "2d", "1/3", "2/3", 0.408], ["Bi", "2d", "1/3", "2/3", 0.8554], ["Ga", "2c", 0, 0, 0.2005], ["O", "1a", 0, 0, 0], ["O", "6i", 0.1682, 0.8318, 0.7248]], "relaxed_in": "r²SCAN", "starting_structure": "a calculated one, made by putting other elements into a structure from the Materials Project or the Crystallography Open Database and relaxing it with the learned potential PET-OMat"}, "ground_state": {"method": "r²SCAN", "program": "dft", "energy_above_hull_meV_per_atom": 0, "magnetic_order": "none"}, "notes_on_the_results": {"notes": ["Holes, whose edge lies at L: 24.2 mₑ in the ab plane and 340 along c, with a harmonic mean of 35.1. Their density-of-states mass, with all bands and valleys, is 35.7 mₑ. At the edge's own wavevector, the next band lies 0.08 eV lower. Among the states within 0.1 eV of the edge, that vertical distance falls to zero.", "HSE06 puts the valence top near k = (0.17, 0.17, 0), so the holes' masses may differ from these.", "The remaining notes are on the crystal's structure and ground state.", "Without spin–orbit coupling, a wide gap in r²SCAN of an oxide of Bi is typically within about 10% of the measured edge of absorption."]}, "run_times": {"this_property": ["r²SCAN single point with band energies (13 atoms, 36 k-points, bands at 31 k-points): 15 s on 4 vCPUs (Intel Xeon).", "r²SCAN single point with band energies, 4 runs (13 atoms, 36 k-points): from 10 s (bands at 84 k-points) to 41 s (bands at 320 k-points) on 16 vCPUs (Intel Xeon), summing to 93 s.", "BoltzTraP2, band interpolation and Boltzmann transport (13 atoms, 10 bands, 241 irreducible k-points): 6 s on 4 vCPUs (Intel Xeon).", "Together these used 26 vCPU-minutes."]}}